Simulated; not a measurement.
{"formula": "RbMgVI6", "space_group": "C2", "property": "refractive index and optical absorption", "method": {"name": "r²SCAN+U+rVV10 by independent particles, moved to HSE06's gap, without excitons, local fields, phonons or spin–orbit coupling", "program": "dft", "known_error": "We have no test on magnets, and in our tests on 54 other crystals with direct gaps over 1.2 eV, it missed the refractive index measured below the gap by 3% on average."}, "notes": ["In a magnet one shift for all transitions is crude, and those within an ion's own shell, which colour many such crystals, are missing. If p, d or f levels of I form a band edge, spin–orbit coupling mixes them, which can brighten a weak or forbidden transition, though not one that parity forbids, and can shrink the spread between polarisations.", "HSE06 can hold up moments and open a false gap in a compound that is really a metal, as many with one d electron or a mixed valence are.", "The onsets share the error of HSE06's gap. In our tests on 44 magnetic insulators of 3d metals, HSE06 missed the measured gap, mostly an edge of absorption, by 0.7 eV on average, and was usually too wide.", "Coordinates of k are in the reciprocal axes of the conventional cell.", "The remaining notes are on the crystal's structure and ground state.", "In our tests on five chlorides and bromides, the gap in r²SCAN with a U was up to 1.5 eV too narrow.", "With spin–orbit coupling a gap in r²SCAN+U+rVV10 is usually too narrow, so it needn't be nearer the real one than the gap without.", "r²SCAN+U+rVV10 can choose the wrong magnetic order, or give one to a crystal that really has none.", "With a U, an order of the d orbitals can distort a crystal far more than it really does."], "caution": "Some of these results are doubtful; see the notes after them.", "values": {"refractive_index_at_long_wavelengths": 2.01, "electronic_permittivity": 4.03, "refractive_index_at_589_nm": 2.18, "refractive_index_at_589_nm_by_polarisation": {"at 6° from a": 2.05, "nearly perpendicular to the ab plane": 2.13, "along b": 2.38}, "birefringence_at_long_wavelengths": 0.078, "birefringence_at_589_nm": 0.329, "abbe_number": null, "onset_of_direct_absorption_at_1_per_μm_eV": 1.99, "onset_above_band_gap_eV": 0.1, "onset_of_direct_absorption_at_10_per_μm_eV": 3.29, "direct_absorption_at_589_nm_per_μm": 5.2, "efficiency_of_an_ideal_solar_cell_0.5_μm_thick_by_direct_absorption_percent": 21.4}, "structure": {"cell": {"a": 7.356, "b": 12.712, "c": 7.927, "beta": 90.54}, "sites": [["Rb", "2a", 0, 0, 0], ["Mg", "2b", 0, 0.3322, 0.5], ["V", "2b", 0, 0.6685, 0.5], ["I", "4c", 0.1278, 0.5051, 0.7069], ["I", "4c", 0.1759, 0.8118, 0.7059], ["I", "4c", 0.1924, 0.1803, 0.7055]], "relaxed_in": "r²SCAN+U+rVV10 (U = 1 eV on V)", "starting_structure": "a calculated one from the Alexandria database"}, "ground_state": {"method": "r²SCAN+U+rVV10", "program": "dft", "energy_above_hull_meV_per_atom": 56, "magnetic_order": "ferromagnetic", "kind_of_order_is_decided_in_this_method": false}, "notes_on_the_results": {"notes": ["Every transition is moved up by 0.93 eV, which makes the least direct gap 1.95 eV, as in HSE06. The band gap in HSE06 is 1.89 eV, and without phonons nothing is absorbed between the two.", "The transition across r²SCAN+U+rVV10's least direct gap, at the zone-boundary point k = (0, 1, 0), is weak: its Kane energy 2|p|²/m is 0.14 eV, as a mean over polarisations. No transition at that point up to 3.0 eV higher has a mean Kane energy of 1 eV.", "Some polarisation reaches 1 per μm at 1.95 eV, and at 2.18 eV all of them do, a spread of 0.22 eV. The first polarisation lies nearly perpendicular to the bc plane and the last at 9° from c, 86° apart.", "Up to 9 eV, the mean ε₂, smoothed by 0.1 eV, has peaks of 1.0 at 2.2 eV, 2.7 at 5.2 eV and 6.1 at 8.6 eV.", "Light of 589 nm lies above the direct gap, so the index there is the real part of a complex one, which we haven't tested and which can change fast with the wavelength. The mean index doesn't rise from 656 nm to 486, where it is 2.19 and 2.06, so it has no Abbe number.", "Sunlight (AM1.5G) offers 17.3 mA/cm² above the band gap of 1.89 eV, of which a film 500 nm thick on a mirror, with no reflection at its front, absorbs 14.7 by direct transitions. With only the radiative loss of a perfect absorber with that gap, a film's efficiency would be 21.4%.", "Spin–orbit coupling, which is left out, narrows the band gap by an estimated 0.23 eV, and may move the onsets by as much. The absorption at 589 nm could then be much stronger.", "The remaining notes are on the crystal's structure and ground state.", "The crystal's relaxation began in space group P312 with 9 atoms in the primitive cell, and didn't keep that symmetry.", "The magnetic order is undecided, since the lowest states are too close to rank with confidence. The spins lie 7.3 Å or more apart and hardly couple, so they would be paramagnetic at all but the lowest temperatures."]}, "run_times": {"this_property": ["HSE06 single point with band energies (9 atoms, 3×3×3 k-mesh, bands at 7 k-points, spin-polarised): 1.7 min on 16 vCPUs (Intel Xeon).", "r²SCAN+U+rVV10 single point with independent-particle optics (9 atoms, 108 k-points, 135 bands, k·p interpolation between the k-points, spin-polarised): 64 s on 16 vCPUs (Intel Xeon).", "r²SCAN+U+rVV10 single point with independent-particle optics (9 atoms, 108 k-points, 1 k-point for the optics, 22 empty bands, spin-polarised): 1.7 min on 16 vCPUs (Intel Xeon).", "Together these used 72 vCPU-minutes."]}}